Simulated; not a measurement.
{"formula": "Gd6C3Cl5", "space_group": "C2/m", "property": "plasma frequency and Fermi velocity", "method": {"name": "r²SCAN", "program": "The DFT code and BoltzTraP2 26.3.1", "known_error": "In our tests on 28 metals, its plasma frequencies missed the measured ones by 13% in the median and were mostly too high, most of all in the magnets Fe and FeSn, at 1.7 and 2.6 times the measured."}, "notes": ["BoltzTraP2 interpolated the bands from 261 irreducible k-points. The sums over the Fermi surface are at 300 K, without spin–orbit coupling. The plasma frequency is Drude's, unscreened. All electrons are taken to have one mean free path λ, which isn't calculated. Correlations that make electrons heavier are left out.", "These are the figures of the magnetic order that is given, and can change much with that order.", "The remaining notes are on the crystal's structure and ground state.", "Without a U, r²SCAN can turn an insulating oxide or halide with moments into a metal.", "r²SCAN can choose the wrong magnetic order in a metal."], "caution": "Some of these results are doubtful; see the notes after them.", "values": {"plasma_frequency_eV": 1.51, "rms_fermi_velocity_1e5_m_per_s": 4.31, "resistivity_times_mean_free_path_1e-16_ohm_m2": 98.7, "lowest_plasma_frequency_eV": 0.2, "highest_plasma_frequency_eV": 2.57, "resistivity_times_mean_free_path_along_best_axis_1e-16_ohm_m2": 35.0, "resistivity_times_mean_free_path_along_worst_axis_1e-16_ohm_m2": null}, "structure": {"cell": {"a": 16.5, "b": 3.696, "c": 12.822, "beta": 127.56}, "sites": [["Gd", "4i", 0.072, 0, 0.7176], ["Gd", "4i", 0.1819, 0, 0.0439], ["Gd", "4i", 0.4556, 0, 0.8405], ["C", "2a", 0, 0, 0], ["C", "4i", 0.3761, 0, 0.1277], ["Cl", "2d", 0, 0.5, 0.5], ["Cl", "4i", 0.1242, 0, 0.3696], ["Cl", "4i", 0.2496, 0, 0.7445]], "relaxed_in": "r²SCAN", "starting_structure": "a measured one from the Crystallography Open Database"}, "ground_state": {"method": "r²SCAN", "program": "dft", "energy_above_hull_meV_per_atom": 0, "magnetic_order": "antiferromagnetic", "kind_of_order_is_decided_in_this_method": false}, "notes_on_the_results": {"notes": ["The plasma frequency is 2.57 eV along b, 0.47 along a and 0.20 normal to the ab plane, with a root mean square of 1.51. On their own k-mesh, these sums have 0.10 states per eV and atom at the Fermi level.", "The resistivity times λ is 35.0 × 10⁻¹⁶ Ω m² along b, 718 along a and 2200 normal to the ab plane, with a harmonic mean of 98.7. A product of over 999 isn't given as a value, since it is only rough, and the k-mesh's noise can make it far too low.", "Its free electrons move almost only along one direction. Such a metal often opens a gap by a Peierls distortion, which needs a larger cell or less symmetry than the relaxation allows.", "The remaining notes are on the crystal's structure and ground state.", "The magnetic order is undecided, since the lowest states are too close to rank with confidence."]}, "run_times": {"this_property": ["r²SCAN single point with band energies, 5 runs (28 atoms, 160 k-points, spin-polarised): from 87 s (bands at 40 k-points) to 7.3 min (bands at 320 k-points) on 16 vCPUs (AMD EPYC), summing to 20 min.", "BoltzTraP2, band interpolation and Boltzmann transport, 3 runs (28 atoms, 8 bands): from 3 s (40 irreducible k-points) to 3 s (261 irreducible k-points) on 4 vCPUs (Intel Xeon), summing to 9 s.", "Together these used 5.3 vCPU-hours."]}}